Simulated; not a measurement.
{"material": "amorphous SiO₂/largely crystalline HfO₂ with an oxide layer of 50% Hg and 50% Ta", "family": "dipole layers between amorphous silica and largely crystalline hafnia", "design": {"dopant": "Hg", "codopant": "Ta", "share": 50}, "added_cations_1e14_per_cm2": {"Hg": 3.63, "Ta": 3.63}, "method": "Learned potentials made this structure. NEP89 quenched the two films, and PET-MAD relaxed them, and then, with every mass set to 25 u, melted the middle of the stack at 5000 K, held it at 3200 K for 4.5 ps, cooled it to 1400 K in 9 ps and then to 100 K, and relaxed it. r²SCAN at 500 eV (PAW, Γ point, dipole correction) then relaxed it for up to 12 steps, towards 0.12 eV/Å. Atoms tagged 0 stayed where the potentials put them, and those tagged 2 moved as one body. The undoped stacks' and crystalline oxides' values were calculated beforehand in the DFT code, with the same PAW files. A threshold shift is the vacuum step of a blank, which is the same stack with a layer of HfO₂, less this stack's.", "check_against_measurements": "This method missed its check: for six elements, differences between mean shifts were 0.32 V off, where 0.25 was allowed and predicting no change gives 0.44. That supports a large change's direction, and not its size. The other quantities are unchecked. No measured shift was compared for Hg.", "limits": "There is no silicon channel, gate metal or fixed charge, and the layer was put at the interface by hand. The potentials have no explicit long-range electrostatics. PET-MAD's energies favour large dipoles more than r²SCAN's do, so it probably exaggerates differences between layers. The slab's free faces can set its gap. The melt's height is fixed by an assumed volume for each oxide, which the added thickness mostly repeats.", "note": "This is one small glass. Its step scatters from glass to glass by 0.6 to 1.2 V, depending on the layer, so only the mean of many is a prediction. A state's shares are as the DFT code divides it among the atoms, and another division would give other shares.", "zero_of_the_shifts": "The blank only adds HfO₂ to HfO₂, which should shift nothing, yet its vacuum step lies 0.26 ± 0.05 V from that of the stack with no layer, for an unknown cause. So the zero of these shifts is unsure by about that much, and those from the blank were mostly more negative than the measured ones.", "r2SCAN": {"vacuum_step_hafnia_less_silica_eV": -1.911, "slab_gap_eV": 0.596, "highest_filled_state_shares": {"O": 0.85, "Si": 0.03, "Hf": 0.0, "Hg": 0.11, "Ta": 0.01}, "lowest_empty_state_shares": {"O": 0.5, "Si": 0.0, "Hf": 0.01, "Hg": 0.46, "Ta": 0.02}, "threshold_shift_V": -0.092, "largest_force_left_eV_per_angstrom": 0.323, "dopants": {"Hg": {"effective_coordination_number": 2.45, "oxygen_bond_angstrom": 2.135, "share_of_its_oxygens_on_Si": 0.33, "share_of_its_oxygens_on_Hf": 0.44}, "Ta": {"effective_coordination_number": 4.93, "oxygen_bond_angstrom": 1.941, "share_of_its_oxygens_on_Si": 0.32, "share_of_its_oxygens_on_Hf": 0.53}}, "Si_O_Si_bridges": 43, "oxygens_on_one_Si": 10, "O_O_bonds": 0}, "structure_from_the_learned_potentials": {"cell_angstrom": [10.5, 10.5, 30.0], "elements": "O O Si O Si Si Si O O O O Si O O O O O O O Si O Si O Si O Si Si O O Si O Si O O O O O Si O O Si O Si Si O O Si O O O O Si Si O O O Si O Si O O O O O O O O Si O Si Si O Hf O O Hf O Hf O O Hf O Hf O O O O O Hf Hf O O Hf O O O O Hf O O Hf O O O O O O O Hf Hf O O O O Hf O Hf O Hf Hf O O Hf Hf Hf O O Hf O O Hf O Hf O O O O Hf O Hf O O O O O Hg O O O Ta Hg Hg Ta O Ta O O O O O O O O Ta O Hg", "tags": "0111000110110110100101010110110110111100010001011111101100011000100111012211111112222121122112112121121111221221212222211222112122222111221121211111111111111111111111", "positions_angstrom": [[1.367, 3.552, 9.201], [10.259, 2.844, 11.204], [6.964, 4.78, 9.752], [4.444, 4.366, 12.284], [2.68, 0.043, 7.406], [1.785, 3.06, 7.705], [7.221, 2.867, 6.09], [3.74, 9.2, 13.278], [8.316, 8.463, 11.245], [1.906, 1.447, 7.638], [6.604, 0.014, 11.533], [3.653, 7.851, 12.432], [5.672, 4.278, 8.793], [10.139, 6.866, 12.495], [4.925, 6.924, 12.73], [3.459, 10.0, 8.752], [2.561, 2.841, 11.668], [0.466, 3.497, 6.78], [2.461, 7.602, 8.732], [10.058, 3.999, 14.068], [6.526, 1.433, 5.689], [1.022, 5.993, 12.518], [8.234, 2.994, 7.442], [7.817, 9.909, 10.653], [9.153, 5.465, 6.712], [5.581, 5.486, 12.469], [8.058, 9.815, 14.842], [6.089, 9.77, 6.923], [9.143, 0.358, 10.567], [6.525, 1.095, 12.757], [8.081, 5.749, 9.031], [0.162, 10.27, 10.713], [1.344, 0.829, 10.831], [5.876, 3.805, 6.303], [10.31, 2.428, 14.224], [1.174, 5.041, 11.23], [6.384, 5.568, 11.056], [1.246, 3.441, 10.838], [10.291, 7.312, 8.025], [7.688, 7.738, 7.5], [4.943, 3.433, 7.614], [9.512, 4.592, 15.504], [8.811, 6.591, 7.833], [9.366, 3.856, 6.56], [3.839, 0.305, 6.258], [3.73, 8.293, 10.857], [5.399, 0.698, 6.655], [5.035, 1.825, 12.721], [9.012, 4.284, 12.853], [6.399, 5.117, 13.818], [2.281, 6.98, 12.673], [5.838, 4.976, 15.358], [8.728, 3.163, 11.693], [5.242, 8.067, 8.713], [7.85, 3.58, 10.392], [8.448, 6.366, 17.657], [3.756, 8.474, 9.284], [8.5, 3.417, 5.17], [6.584, 8.789, 8.09], [5.142, 0.488, 17.106], [7.502, 8.871, 18.912], [1.533, 9.385, 7.11], [3.312, 3.668, 7.403], [7.314, 9.8, 9.139], [8.672, 8.699, 13.81], [0.505, 9.265, 9.502], [5.182, 1.82, 7.845], [9.43, 8.312, 12.441], [7.768, 2.101, 12.47], [3.788, 2.983, 12.786], [1.046, 8.33, 8.288], [0.108, 9.376, 12.094], [8.425, 9.714, 23.295], [4.927, 0.649, 24.822], [3.286, 6.466, 19.179], [1.384, 0.205, 19.376], [1.428, 9.465, 21.169], [4.898, 5.284, 19.638], [8.37, 9.484, 21.188], [5.029, 9.327, 20.846], [10.115, 2.828, 20.634], [10.172, 5.582, 23.014], [1.42, 4.462, 23.299], [3.175, 0.326, 23.011], [3.173, 5.573, 23.004], [10.375, 6.606, 19.244], [10.175, 0.331, 23.003], [1.524, 6.896, 20.936], [5.99, 2.212, 17.448], [6.674, 7.049, 24.396], [1.422, 0.648, 24.824], [3.26, 1.112, 19.254], [4.69, 10.152, 18.809], [1.42, 3.09, 24.773], [2.852, 9.141, 19.045], [9.3, 0.16, 15.43], [4.919, 3.091, 24.777], [1.602, 5.33, 19.371], [3.172, 3.047, 22.817], [6.277, 6.297, 16.203], [6.479, 2.522, 20.766], [8.422, 5.901, 24.83], [7.43, 8.923, 16.063], [1.255, 4.204, 21.099], [1.884, 4.992, 17.272], [1.361, 1.642, 20.917], [10.173, 8.304, 22.816], [6.673, 8.303, 22.812], [6.706, 8.018, 20.673], [10.174, 7.052, 24.401], [4.924, 5.9, 24.818], [3.223, 3.997, 19.438], [10.175, 3.055, 22.816], [8.553, 6.932, 20.896], [3.175, 7.046, 24.392], [3.174, 8.299, 22.808], [10.175, 1.798, 24.397], [6.675, 0.33, 23.005], [6.675, 1.796, 24.401], [3.182, 2.526, 20.772], [6.713, 6.295, 19.285], [8.425, 0.648, 24.823], [1.424, 9.713, 23.294], [3.174, 1.796, 24.401], [10.32, 8.104, 20.717], [5.03, 4.163, 21.256], [8.423, 8.343, 24.769], [3.221, 7.95, 20.648], [4.923, 8.341, 24.766], [8.426, 3.09, 24.771], [4.923, 4.458, 23.298], [6.675, 5.578, 23.007], [8.424, 4.465, 23.301], [0.88, 4.968, 13.806], [1.164, 0.149, 17.209], [8.397, 4.277, 21.006], [1.426, 8.342, 24.767], [4.925, 9.712, 23.295], [4.851, 1.613, 21.324], [8.473, 0.238, 19.374], [1.426, 5.9, 24.825], [10.183, 9.411, 19.216], [6.669, 3.051, 22.82], [10.178, 1.421, 19.136], [4.064, 2.962, 17.148], [0.97, 8.618, 16.727], [1.607, 0.146, 14.421], [10.012, 4.175, 19.029], [7.987, 1.555, 17.64], [2.873, 3.796, 16.104], [0.06, 6.342, 16.2], [2.602, 0.061, 12.271], [0.558, 1.033, 15.502], [4.974, 6.828, 21.014], [8.714, 5.635, 19.449], [6.133, 3.581, 19.018], [8.368, 1.67, 20.861], [6.437, 3.598, 15.993], [6.362, 0.905, 19.365], [6.927, 0.277, 14.128], [1.372, 2.584, 16.269], [3.163, 2.966, 14.254], [4.218, 5.053, 15.424], [6.903, 7.657, 17.367], [5.251, 8.248, 18.026], [8.975, 3.082, 16.791]]}, "structure_after_r2SCAN": {"cell_angstrom": [10.5, 10.5, 30.0], "elements": "O O Si O Si Si Si O O O O Si O O O O O O O Si O Si O Si O Si Si O O Si O Si O O O O O Si O O Si O Si Si O O Si O O O O Si Si O O O Si O Si O O O O O O O O Si O Si Si O Hf O O Hf O Hf O O Hf O Hf O O O O O Hf Hf O O Hf O O O O Hf O O Hf O O O O O O O Hf Hf O O O O Hf O Hf O Hf Hf O O Hf Hf Hf O O Hf O O Hf O Hf O O O O Hf O Hf O O O O O Hg O O O Ta Hg Hg Ta O Ta O O O O O O O O Ta O Hg", "tags": "0111000110110110100101010110110110111100010001011111101100011000100111012211111112222121122112112121121111221221212222211222112122222111221121211111111111111111111111", "positions_angstrom": [[1.367, 3.552, 9.201], [10.268, 2.969, 11.214], [6.94, 4.821, 9.723], [4.415, 4.602, 12.244], [2.68, 0.043, 7.406], [1.785, 3.06, 7.705], [7.221, 2.867, 6.09], [3.686, 9.376, 13.286], [8.281, 8.69, 11.349], [1.906, 1.447, 7.638], [6.64, 0.331, 11.407], [3.664, 8.026, 12.432], [5.672, 4.278, 8.793], [10.195, 7.09, 12.454], [4.988, 7.162, 12.679], [3.459, 10.0, 8.752], [2.571, 2.97, 11.665], [0.466, 3.497, 6.78], [2.461, 7.602, 8.732], [9.975, 4.342, 13.995], [6.526, 1.433, 5.689], [1.049, 6.176, 12.486], [8.234, 2.994, 7.442], [7.835, 10.085, 10.607], [9.153, 5.465, 6.712], [5.582, 5.707, 12.374], [8.096, 10.108, 14.76], [6.089, 9.77, 6.923], [9.176, 0.491, 10.435], [6.559, 1.34, 12.677], [8.081, 5.749, 9.031], [0.188, 10.391, 10.615], [1.368, 0.957, 10.696], [5.876, 3.805, 6.303], [10.247, 2.773, 14.16], [1.189, 5.156, 11.245], [6.368, 5.7, 10.97], [1.252, 3.548, 10.826], [10.291, 7.312, 8.025], [7.688, 7.738, 7.5], [4.943, 3.433, 7.614], [9.301, 4.936, 15.364], [8.811, 6.591, 7.833], [9.366, 3.856, 6.56], [3.839, 0.305, 6.258], [3.711, 8.408, 10.857], [5.399, 0.698, 6.655], [5.074, 2.074, 12.682], [9.028, 4.589, 12.702], [6.42, 5.396, 13.734], [2.331, 7.111, 12.687], [5.693, 5.432, 15.199], [8.751, 3.342, 11.667], [5.242, 8.067, 8.713], [7.799, 3.625, 10.393], [8.323, 6.932, 17.442], [3.756, 8.474, 9.284], [8.5, 3.417, 5.17], [6.584, 8.789, 8.09], [4.756, 1.092, 16.941], [7.112, 9.429, 18.788], [1.533, 9.385, 7.11], [3.312, 3.668, 7.403], [7.314, 9.8, 9.139], [8.796, 8.904, 13.893], [0.505, 9.265, 9.502], [5.182, 1.82, 7.845], [9.468, 8.533, 12.457], [7.841, 2.325, 12.553], [3.818, 3.19, 12.717], [1.046, 8.33, 8.288], [0.112, 9.612, 12.07], [8.147, 10.31, 23.15], [4.649, 1.245, 24.678], [3.01, 7.024, 19.034], [1.092, 0.746, 19.243], [1.171, 10.024, 20.996], [4.627, 5.798, 19.452], [8.093, 10.042, 21.028], [4.74, 9.861, 20.67], [9.853, 3.362, 20.468], [9.894, 6.178, 22.869], [1.142, 5.059, 23.154], [2.897, 0.922, 22.866], [2.895, 6.169, 22.86], [10.099, 7.175, 19.165], [9.897, 0.927, 22.858], [1.276, 7.442, 20.833], [5.697, 2.746, 17.354], [6.397, 7.645, 24.251], [1.145, 1.244, 24.679], [2.994, 1.607, 19.155], [4.449, 10.693, 18.625], [1.142, 3.686, 24.628], [2.59, 9.624, 18.888], [9.289, 0.52, 15.343], [4.642, 3.687, 24.632], [1.317, 5.913, 19.386], [2.894, 3.643, 22.672], [6.055, 6.77, 16.064], [6.185, 3.065, 20.656], [8.144, 6.498, 24.685], [7.356, 9.343, 15.999], [0.988, 4.763, 20.999], [1.658, 5.822, 16.903], [1.068, 2.208, 20.759], [9.895, 8.901, 22.672], [6.396, 8.899, 22.668], [6.451, 8.597, 20.571], [9.896, 7.648, 24.257], [4.646, 6.496, 24.674], [2.903, 4.559, 19.283], [9.897, 3.651, 22.671], [8.261, 7.485, 20.76], [2.897, 7.642, 24.247], [2.896, 8.895, 22.663], [9.898, 2.394, 24.252], [6.398, 0.926, 22.861], [6.397, 2.392, 24.256], [2.903, 3.073, 20.641], [6.493, 6.837, 19.011], [8.147, 1.244, 24.678], [1.146, 10.309, 23.15], [2.896, 2.392, 24.256], [10.036, 8.692, 20.598], [4.736, 4.72, 21.088], [8.146, 8.939, 24.624], [3.002, 8.484, 20.553], [4.645, 8.937, 24.622], [8.148, 3.686, 24.626], [4.646, 5.054, 23.153], [6.397, 6.174, 22.862], [8.146, 5.061, 23.156], [0.874, 5.234, 13.856], [1.072, 0.401, 17.073], [8.124, 4.856, 20.83], [1.148, 8.938, 24.623], [4.647, 10.308, 23.15], [4.567, 2.163, 21.215], [8.186, 0.781, 19.189], [1.148, 6.497, 24.68], [9.882, 9.953, 19.076], [6.391, 3.647, 22.675], [9.922, 1.968, 18.923], [3.842, 3.708, 17.025], [1.697, 8.776, 16.977], [1.608, 0.57, 14.31], [9.811, 4.764, 18.901], [7.664, 1.959, 17.449], [2.701, 4.317, 15.789], [-0.262, 6.631, 16.538], [2.628, 0.204, 12.144], [0.54, 1.402, 15.392], [4.758, 7.355, 20.813], [8.435, 6.176, 19.363], [5.883, 4.133, 18.904], [8.102, 2.245, 20.649], [6.235, 4.096, 15.95], [6.043, 1.464, 19.22], [6.925, 0.456, 14.008], [1.307, 3.026, 16.192], [3.188, 3.219, 14.21], [4.064, 5.538, 15.091], [6.592, 8.156, 17.223], [4.904, 8.815, 17.681], [8.691, 3.365, 16.482]]}, "run_times": ["melt and quench of 2 cells with the learned potential PET-MAD, 64 runs (166 atoms): 2,967 to 5,848 s each on 4 vCPUs (AMD EPYC, Intel Xeon).", "r²SCAN relaxation, 120 runs (166 atoms): 178 to 1,209 s each on 16 vCPUs (AMD EPYC, Intel Xeon).", "HSE06 single point, 3 runs (166 atoms): 631 to 930 s each on 16 vCPUs (AMD EPYC, Intel Xeon)."]}